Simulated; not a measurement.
{"step": "Al(CH3CH(CH2)CH3)Cl* → AlCl* + CH3CH(CH2)CH3*", "abbreviations": {"CH3CH(CH2)CH3": "isobutyl, C4H9"}, "face": "Al₃Sc(111)", "about": "Part of a network of reactions for the thermal atomic layer deposition of Al3Sc on itself. The slab was cut from the crystal at rev-vdW-DF2's lattice (a = 4.094 Å), and is 7.3 Å thick, with its lowest 50% of atoms held and Al and Sc outermost. In rev-vdW-DF2 it had the lowest surface energy of 9 endings of 5 low-index faces that aren't polar, each in its smallest cell, at chemical potentials midway between those of the film's equilibria with its two neighbouring solids. In rev-vdW-DF2's tests of this slab with Cl, CO and an adatom, a finer k-mesh than the energies' moved an energy of adsorption by up to 0.03 eV (2.3%), a wider cell (where the site was the same) by 0.04 eV (2.8%), and more held layers by 0.11 eV (7.6%), where the percentages are of those energies' mean size.", "method": "Plane-wave PAW DFT in our DFT code. rev-vdW-DF2 made the structures and vibrations, from starts that learned potentials proposed, and r²SCAN+rVV10, optB88-vdW and RPBE are single points on those structures. optB88-vdW is close kin to rev-vdW-DF2, so their agreement shows little, and RPBE has no dispersion, so it binds large fragments too weakly. A star marks what is adsorbed. Each fragment is alone in its cell on a clean face, where a film that grows is crowded and rough. Energies are electronic, with no zero-point energy unless they say so. The slab is Al48Sc16, with its lowest 32 atoms held, in a cell of 1.16 nm² by 25 Å, with a dipole correction. Its k-mesh is 2×2 shifted for structures and 3×3 shifted for energies, which are extrapolated from a Gaussian smearing of 0.2 eV. Each energy had a search for lower electronic states. rev-vdW-DF2's also tested for a magnet, and the other methods have spin only where it found one. Wavenumbers are with the slab held still, so by the reduced mass the stretch of a bond to one of its atoms is too low, by up to about half where that atom is much the lighter. Reactants and products are each at their lowest found, and apart, from runs that aren't among those timed here. Atoms count as bonded within 1.22 times the sum of their covalent radii plus 0.1 Å, and hollows of different stacking aren't told apart.", "search": "The learned potential PET-MAD began 18 scans and 40 guesses with the bonds half made, and refined the lowest, which it also tried at 24 other places. Another learned potential climbed from 32 copies of the lowest tops. DFT tried 4 of the lowest paths, and a lower one may exist. Moves between sites and conformers are taken to be faster than the step. One calculator jumped between all these structures, which is the likely cause of any warning on its trajectory's energy.", "known_errors": ["Against 15 barriers of small molecules on Ru, Rh, Ir and NiAl, derived from measurements (three are those of functionals that match molecular beams, one of them RPBE), the mean absolute error was 0.41 eV (46% of the mean size) in rev-vdW-DF2, 0.50 (55%) in r²SCAN+rVV10, 0.35 (39%) in optB88-vdW and 0.16 (18%) in RPBE. On average rev-vdW-DF2 put the 7 from the gas 0.56 eV (77%) too low, the 5 splittings on the surface 0.29 eV (31%) too low and the 3 recombinations 0.28 eV (22%) too high. In rev-vdW-DF2, 29 differences between them of over 0.2 eV (0.87 on average) were 58% off, and 86% had the right sign. So rev-vdW-DF2 missed our pass mark (0.2 eV and 25%, with differences under 50% off and 85% right in sign). RPBE met it. Trends between faces are barely tested. No measured case had a halogen, a precursor or a large ligand, or was on Mo or a silicide.", "In all 26 whole reactions that were checked against tabulated enthalpies (of metal halides, carbonyls and RuO₄), all four methods put the way from the gaseous precursor to the film too far uphill, by a mean 1.6 to 1.9 eV a molecule (47% to 57% of the mean size). Their spread doesn't show this error, and how it's shared among the steps is unknown.", "A random 162 steps were searched again on PET-MAD alone, about three times as hard and from another seed. In rev-vdW-DF2 its top was over 0.1 eV lower (about 14% of a typical barrier) in 24, and that much higher in 11. Only 10 of the lower ones were converged saddles that lead to the products, and those were at most 0.5 eV lower.", "As a test of the program alone, VASP made r²SCAN+rVV10 single points on the same structures for 1099 steps of smaller fragments without spin. Its barriers differed from our DFT code's by a mean 0.004 eV (0.6% of their mean size), and by at most 0.03."], "outcome": "The top is a saddle that was converged on DFT's forces, with a negative curvature along its mode. DFT relaxations from its two sides gave the structures before and after it. Those could stop at 0.05 eV/Å, so either may be a shelf and no true minimum.", "top_above_the_reactants_eV": {"rev-vdW-DF2": 1.17, "r²SCAN+rVV10": 1.21, "optB88-vdW": 1.19, "RPBE": 1.19, "range": "0.04 eV, 3% of their mean size (0.04 eV without RPBE)"}, "reaction_energy_eV": {"rev-vdW-DF2": 0.42, "r²SCAN+rVV10": 0.32, "optB88-vdW": 0.47, "RPBE": 0.41, "range": "0.15 eV, 37% of their mean size (0.15 eV without RPBE)", "signs": "agree"}, "rates": {"about": "By transition-state theory, at kT/h over the highest in free energy of the top and the two sides, with no tunnelling, diffusion or count of equivalent paths. Where two fragments meet, a constant is per site, and is to be multiplied by both coverages. The adsorbate's atoms vibrate harmonically on a rigid slab, with imaginary modes and those under 50 cm⁻¹ raised to that, which understates the entropy of what is loosely bound.", "°C": [200, 300, 400], "forward": {"rev-vdW-DF2_zero_point_change_to_the_top_eV": -0.03, "rev-vdW-DF2_prefactor_over_the_top_at_300_°C_per_s": "6.4e+12", "log10_rate_constant_per_s": {"rev-vdW-DF2": [0.6, 2.8, 4.3], "r²SCAN+rVV10": [0.2, 2.5, 4.0], "optB88-vdW": [0.4, 2.6, 4.1], "RPBE": [0.4, 2.6, 4.1], "range": [0.4, 0.3, 0.3], "range_without_RPBE": [0.4, 0.3, 0.3]}}, "backward": {"rev-vdW-DF2_zero_point_change_to_the_top_eV": -0.02, "rev-vdW-DF2_prefactor_over_the_top_at_300_°C_per_s": "3.8e+12", "log10_rate_constant_per_s": {"rev-vdW-DF2": [4.7, 6.1, 7.1], "r²SCAN+rVV10": [3.3, 5.0, 6.1], "optB88-vdW": [5.1, 6.4, 7.4], "RPBE": [4.4, 5.9, 6.9], "range": [1.8, 1.4, 1.3], "range_without_RPBE": [1.8, 1.4, 1.3]}}}, "in_rev-vdW-DF2": {"apart": {"Al(CH3CH(CH2)CH3)Cl*": "Al to 2 Al and 1 Sc; Cl to 1 Sc", "AlCl*": "Al to 3 Al", "CH3CH(CH2)CH3*": "C to 1 Al and 1 Sc; C to 1 Sc; H to 1 Sc"}, "along_the_path": {"before": {"eV_against_the_top_on_the_structures_mesh": -1.2, "parting_Al1–C2_Å": 1.99, "bonded": "Al to 2 Al and 1 Sc; Cl to 1 Sc"}, "top": {"eV_against_the_top_on_the_structures_mesh": 0.0, "parting_Al1–C2_Å": 2.62, "bonded": "Al to 3 Al and 1 Sc; C to 1 Al; H to 1 Sc"}, "after": {"eV_against_the_top_on_the_structures_mesh": -0.37, "parting_Al1–C2_Å": 4.71, "bonded": "Al to 2 Al and 1 Sc; C to 1 Al and 1 Sc; H to 1 Sc"}}, "at_the_top": {"bonds_to_the_slab_Å": {"Al1–Al(s)": [2.56, 2.64, 2.98], "Al1–Sc(s)": [3.11], "C2–Al(s)": [2.18], "H4–Sc(s)": [2.24]}, "own_bonds_Å": {"C2–C5": 1.55, "C5–C7": 1.53, "C5–C11": 1.53, "Al1–Cl15": 2.15}, "bader_charge_e": -1.01, "bader_charges_e": {"Al1": 0.59, "C2": -0.67, "C5": 0.07, "C7": 0.01, "C11": 0.02, "Cl15": -0.81}, "work_function_eV": {"clean": 4.43, "with_it": 4.46}, "d_band_centre_of_the_bonded_atoms_when_clean_eV": 1.95, "largest_move_of_a_slab_atom_Å": 0.31, "wavenumbers_cm-1": "91i 35 45 53 66 94 138 141 170 178 217 229 279 369 386 487 490 568 793 895 913 938 999 1054 1140 1172 1192 1295 1299 1343 1347 1367 1423 1434 1446 1448 2705 2788 2869 2912 2926 2979 2992 2999 3011", "structure_Å": "Al1 0.00 0.00 1.81; C2 -1.57 2.07 2.09; H3 -0.76 1.71 2.77; H4 -1.21 3.13 1.96; C5 -2.82 2.14 3.01; H6 -3.68 2.48 2.39; C7 -3.17 0.77 3.60; H8 -3.34 0.02 2.80; H9 -4.10 0.84 4.19; H10 -2.37 0.40 4.25; C11 -2.61 3.18 4.12; H12 -1.76 2.89 4.76; H13 -2.40 4.17 3.70; H14 -3.50 3.26 4.76; Cl15 0.50 -0.31 3.88; Sc(s) 2.10 -1.21 -0.13; Al(s) -0.85 -1.44 -0.13; Al(s) -2.17 1.21 0.18; Al(s) 0.92 1.41 -0.22; Sc(s) -0.76 3.74 -0.15"}}, "run_times": ["a search for a fragment's poses with the learned potential PET-MAD (79 atoms): 1,009 s on 16 vCPUs (Intel Xeon).", "a search for a step's saddles with the learned potential PET-MAD (79 atoms): 984 s on 16 vCPUs (AMD EPYC).", "rev-vdW-DF2 search for a saddle and its ends in our DFT code, with the learned potential PET-MAD choosing the steps, 2 runs (79 atoms): 626 to 921 s each on 16 vCPUs (AMD EPYC, Intel Xeon).", "rev-vdW-DF2 relaxation of a slab in our DFT code (64 atoms): 17 s on 16 vCPUs (AMD EPYC).", "rev-vdW-DF2 single point on a slab in our DFT code, with a search for lower electronic states, 3 runs (64 to 79 atoms): 14 to 424 s each on 16 vCPUs (AMD EPYC, Intel Xeon).", "r²SCAN+rVV10 single point on a slab in our DFT code, with a search for lower electronic states, 2 runs (64 to 79 atoms): 59 to 190 s each on 16 vCPUs (AMD EPYC, Intel Xeon).", "optB88-vdW single point on a slab in our DFT code, with a search for lower electronic states, 2 runs (64 to 79 atoms): 23 to 119 s each on 16 vCPUs (AMD EPYC, Intel Xeon).", "RPBE single point on a slab in our DFT code, with a search for lower electronic states, 2 runs (64 to 79 atoms): 12 to 25 s each on 16 vCPUs (AMD EPYC, Intel Xeon).", "searches for saddles and their ends with a learned potential, and not DFT (79 atoms): 40 s on one shared H100.", "rev-vdW-DF2 force constants of an adsorbate by finite differences in our DFT code, 3 runs (79 atoms): 320 to 522 s each on 16 vCPUs (AMD EPYC, Intel Xeon)."]}